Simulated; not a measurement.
{"formula": "C7H7ClCoN2O4", "space_group": "C2/c", "property": "Bader charges", "method": {"name": "r²SCAN+rVV10, with Bader's analysis of the density", "program": "our DFT code", "known_error": "In our tests on over 100 crystals, our DFT code's and VASP's mean charges of an element differed by 0.01 e in the median, and by about 0.3 e at most, in perchlorates, where our DFT code's match a calculation with all the electrons."}, "notes": ["Sites are numbered by element in the order of the structure's list, and are given only where an element's atoms differ by 0.05 e or more.", "A Bader charge is not an oxidation state: in a salt it's usually smaller, and in an alloy it also counts how the atoms share the space.", "Our own script averages the atoms' charges, and gives any maximum of the density on a bond between two like atoms of a non-metal or metalloid to those atoms.", "The remaining notes are on the crystal's structure and ground state.", "Without a U, the gap in r²SCAN+rVV10 of a compound with moments on an open d shell can be several times too narrow.", "r²SCAN+rVV10 can choose the wrong magnetic order, or give one to a crystal that really has none."], "caution": "The crystal's structure or ground state is in some doubt; see the notes after the results.", "structure": {"cell": {"a": 7.548, "b": 16.246, "c": 7.995, "beta": 115.07}, "sites": [["Co", "4a", 0, 0, 0], ["C", "4e", 0, 0.3761, 0.25], ["C", "8f", 0.0098, 0.2468, 0.3387], ["C", "8f", 0.0475, 0.3576, 0.5707], ["C", "8f", 0.2256, 0.4146, 0.6538], ["O", "8f", 0.1779, 0.0741, 0.4377], ["O", "8f", 0.2444, 0.057, 0.1901], ["N", "8f", 0.0156, 0.328, 0.39], ["H", "4e", 0, 0.4424, 0.25], ["H", "8f", 0.0212, 0.1972, 0.4324], ["H", "8f", 0.0827, 0.3897, 0.9353], ["H", "8f", 0.073, 0.304, 0.6599], ["Cl", "4e", 0, 0.8983, 0.25]], "relaxed_in": "r²SCAN+rVV10", "starting_structure": "a measured one from the Crystallography Open Database"}, "values": {"mean_charges_e": {"Co": 1.43, "C": 0.87, "O": -1.27, "N": -1.35, "H": 0.15, "Cl": -0.73}, "charges_of_unlike_sites_e": {"C1": 1.14, "C2": 0.38, "C3": 0.3, "C4": 1.78, "H1": 0.21, "H2": 0.18, "H3": 0.16, "H4": 0.08}, "mean_basin_volumes_Å3": {"Co": 9.7, "C": 7.8, "O": 14.4, "N": 11.0, "H": 5.6, "Cl": 34.1}}, "ground_state": {"method": "r²SCAN+rVV10", "program": "our DFT code", "energy_above_hull_meV_per_atom": 206, "magnetic_order": "ferromagnetic", "kind_of_order_is_decided_in_this_method": false}, "notes_on_the_results": {"notes": ["The basins leave out 2% of the cell, where the density is under 0.001 electrons per bohr³.", "The remaining notes are on the crystal's structure and ground state.", "The magnetic order is undecided, since the lowest states are too close to rank with confidence."]}, "run_times": {"this_property": ["Our DFT code, r²SCAN+rVV10 single point with Bader charges (44 atoms, 144 k-points, spin-polarised): 1.9 min on 16 vCPUs (AMD EPYC)."]}}